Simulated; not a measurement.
{"material": "amorphous SiO₂/largely crystalline HfO₂ with an oxide layer of 75% Mg and 25% Li", "family": "dipole layers between amorphous silica and largely crystalline hafnia", "design": {"dopant": "Mg", "codopant": "Li", "share": 25}, "added_cations_1e14_per_cm2": {"Li": 1.81, "Mg": 5.44}, "method": "Learned potentials made this structure. NEP89 quenched the two films, and PET-MAD relaxed them, and then, with every mass set to 25 u, melted the middle of the stack at 5000 K, held it at 3200 K for 4.5 ps, cooled it to 1400 K in 9 ps and then to 100 K, and relaxed it. r²SCAN at 500 eV (PAW, Γ point, dipole correction) then relaxed it for up to 12 steps, towards 0.12 eV/Å. Atoms tagged 0 stayed where the potentials put them, and those tagged 2 moved as one body. The undoped stacks' and crystalline oxides' values were calculated beforehand in the DFT code, with the same PAW files. A threshold shift is the vacuum step of a blank, which is the same stack with a layer of HfO₂, less this stack's.", "check_against_measurements": "This method missed its check: for six elements, differences between mean shifts were 0.32 V off, where 0.25 was allowed and predicting no change gives 0.44. That supports a large change's direction, and not its size. The other quantities are unchecked. No measured shift was compared for Li.", "limits": "There is no silicon channel, gate metal or fixed charge, and the layer was put at the interface by hand. The potentials have no explicit long-range electrostatics. PET-MAD's energies favour large dipoles more than r²SCAN's do, so it probably exaggerates differences between layers. The slab's free faces can set its gap. The melt's height is fixed by an assumed volume for each oxide, which the added thickness mostly repeats.", "note": "This is one small glass. Its step scatters from glass to glass by 0.6 to 1.2 V, depending on the layer, so only the mean of many is a prediction. A state's shares are as the DFT code divides it among the atoms, and another division would give other shares.", "zero_of_the_shifts": "The blank only adds HfO₂ to HfO₂, which should shift nothing, yet its vacuum step lies 0.26 ± 0.05 V from that of the stack with no layer, for an unknown cause. So the zero of these shifts is unsure by about that much, and those from the blank were mostly more negative than the measured ones.", "threshold_shift_of_all_cells_V": {"mean": -0.521, "standard_error": 0.086, "cells": 126, "mean_from_the_stack_with_no_layer": -0.262}, "r2SCAN": {"vacuum_step_hafnia_less_silica_eV": -1.954, "slab_gap_eV": 3.907, "highest_filled_state_shares": {"O": 0.95, "Si": 0.02, "Hf": 0.0, "Mg": 0.02, "Li": 0.01}, "lowest_empty_state_shares": {"O": 0.41, "Si": 0.0, "Hf": 0.59, "Mg": 0.0, "Li": 0.0}, "threshold_shift_V": 0.096, "largest_force_left_eV_per_angstrom": 0.109, "dopants": {"Li": {"effective_coordination_number": 3.59, "oxygen_bond_angstrom": 1.97, "share_of_its_oxygens_on_Si": 0.5, "share_of_its_oxygens_on_Hf": 0.75}, "Mg": {"effective_coordination_number": 4.0, "oxygen_bond_angstrom": 1.987, "share_of_its_oxygens_on_Si": 0.3, "share_of_its_oxygens_on_Hf": 0.75}}, "Si_O_Si_bridges": 42, "oxygens_on_one_Si": 12, "O_O_bonds": 0}, "structure_from_the_learned_potentials": {"cell_angstrom": [10.5, 10.5, 28.0], "elements": "O O Si O Si O O O O O Si Si O O O O O O O Si O O Si O O O O O Si O O O O Si O Si O Si O O Si O O O Si O O O Si O Si Si Si Si Si O O O O O O O O O Si Si Si Si O Si O Si Hf O O O Hf Hf O O O O O O Hf Hf O O O O O O O O O O O O O O O Hf Hf O O Hf Hf O O Hf Hf O O O Hf O O Hf Hf Hf O Hf O O O O O Hf O O Hf Hf O Hf O O O O Hf Hf O O Hf Hf O O Mg O O Mg Mg O Mg Li Li O Mg O Mg", "tags": "000100110111100000111011001101010000010101100100101111111100111110000000112212212121222121111221222222112111122221221122112121122211211112121112111111111111111", "positions_angstrom": [[3.497, 2.172, 6.318], [4.709, 10.22, 8.645], [0.591, 2.062, 8.68], [7.388, 2.533, 9.18], [2.102, 1.363, 6.328], [1.678, 7.81, 5.22], [0.81, 2.096, 10.262], [2.789, 3.278, 11.643], [9.574, 1.588, 8.336], [8.768, 0.707, 10.607], [7.156, 4.016, 9.735], [9.708, 5.192, 11.325], [3.281, 5.55, 10.386], [1.025, 2.388, 5.662], [9.637, 4.157, 6.411], [4.038, 8.484, 5.872], [7.383, 0.137, 8.287], [5.687, 0.768, 6.478], [5.062, 7.463, 10.646], [2.379, 4.867, 11.572], [9.708, 6.664, 10.681], [10.448, 8.305, 8.953], [4.554, 1.03, 9.59], [8.606, 4.41, 10.375], [1.365, 6.654, 7.601], [8.922, 6.267, 8.031], [7.69, 7.918, 9.745], [2.392, 7.878, 9.864], [2.509, 8.99, 5.978], [7.493, 2.095, 12.356], [2.26, 10.498, 5.453], [3.122, 1.002, 10.284], [4.19, 7.248, 8.249], [8.236, 1.189, 9.155], [9.948, 6.637, 5.685], [6.011, 10.142, 7.619], [7.526, 5.428, 5.991], [3.781, 6.998, 9.801], [5.747, 3.474, 6.393], [3.455, 8.106, 13.742], [4.978, 2.168, 6.932], [7.161, 6.742, 12.119], [6.294, 4.952, 16.976], [4.911, 2.234, 8.575], [9.001, 5.64, 6.54], [6.402, 9.222, 11.799], [5.216, 6.1, 6.353], [1.629, 1.094, 7.876], [5.069, 1.048, 14.267], [0.963, 3.523, 8.04], [3.072, 6.603, 14.259], [9.157, 7.31, 9.302], [6.015, 2.406, 11.801], [2.116, 1.871, 11.194], [6.652, 7.812, 11.067], [0.792, 4.798, 11.236], [2.676, 5.608, 13.003], [1.192, 10.421, 15.402], [6.573, 4.87, 8.446], [2.074, 9.091, 7.531], [9.665, 0.33, 17.187], [5.585, 1.185, 10.824], [9.242, 0.04, 13.086], [5.187, 2.29, 13.173], [8.848, 1.298, 12.102], [6.244, 4.941, 6.839], [4.938, 7.596, 6.881], [1.471, 7.997, 8.526], [6.199, 8.6, 7.153], [1.042, 6.544, 6.002], [1.518, 5.007, 5.718], [0.704, 3.779, 6.437], [9.834, 9.407, 18.594], [3.561, 9.889, 16.858], [6.388, 6.499, 20.965], [9.888, 3.976, 20.775], [6.295, 3.883, 18.733], [8.138, 5.384, 21.257], [8.134, 9.263, 22.711], [8.08, 10.369, 19.202], [6.388, 3.975, 20.773], [6.732, 2.25, 17.734], [2.888, 6.499, 20.966], [9.943, 5.723, 17.15], [4.637, 5.385, 21.257], [1.136, 0.136, 21.243], [8.141, 6.824, 22.777], [6.136, 10.263, 14.274], [9.887, 1.256, 20.957], [3.752, 0.227, 13.866], [8.388, 8.002, 18.176], [7.733, 7.543, 15.286], [4.69, 5.212, 19.092], [4.635, 9.264, 22.715], [4.638, 6.823, 22.78], [8.141, 2.24, 15.176], [6.385, 9.227, 20.761], [4.636, 4.01, 22.726], [9.888, 6.502, 20.955], [4.636, 1.568, 22.772], [9.888, 9.23, 20.759], [6.388, 7.974, 22.347], [4.563, 6.062, 17.142], [4.684, 10.156, 19.108], [2.888, 9.225, 20.76], [7.98, 6.288, 16.86], [9.324, 3.541, 14.445], [9.911, 2.39, 12.729], [4.543, 2.668, 18.903], [1.136, 5.384, 21.256], [9.888, 7.972, 22.342], [1.138, 4.01, 22.728], [1.137, 1.568, 22.774], [0.661, 2.93, 18.219], [2.888, 7.973, 22.348], [2.887, 1.251, 20.955], [0.413, 2.459, 15.245], [4.801, 1.159, 17.537], [9.888, 2.718, 22.355], [6.387, 2.717, 22.353], [1.682, 0.923, 12.408], [0.443, 0.871, 13.869], [8.136, 4.01, 22.729], [1.274, 5.277, 19.134], [2.886, 3.975, 20.772], [2.849, 4.824, 17.095], [1.839, 6.789, 15.338], [4.636, 0.135, 21.241], [1.133, 6.823, 22.777], [6.387, 1.251, 20.959], [0.919, 1.378, 17.007], [2.659, 3.591, 18.639], [8.137, 1.568, 22.775], [2.788, 9.176, 18.529], [1.192, 0.016, 18.973], [8.042, 5.008, 19.018], [0.873, 8.208, 17.97], [1.136, 9.263, 22.713], [1.346, 6.353, 17.279], [8.137, 0.138, 21.242], [6.46, 10.223, 17.066], [3.204, 7.319, 17.99], [6.613, 9.044, 18.669], [2.887, 2.717, 22.351], [5.954, 7.586, 17.357], [5.096, 1.84, 15.666], [7.904, 1.083, 16.745], [9.3, 5.056, 12.893], [2.822, 1.859, 17.396], [4.721, 9.286, 12.792], [6.339, 8.837, 15.675], [8.218, 4.98, 15.246], [2.848, 9.483, 15.067], [6.588, 3.317, 15.743], [7.552, 9.634, 13.163], [4.366, 6.13, 15.137], [9.955, 4.411, 18.777], [6.072, 3.816, 10.972], [7.966, 6.297, 13.75]]}, "structure_after_r2SCAN": {"cell_angstrom": [10.5, 10.5, 28.0], "elements": "O O Si O Si O O O O O Si Si O O O O O O O Si O O Si O O O O O Si O O O O Si O Si O Si O O Si O O O Si O O O Si O Si Si Si Si Si O O O O O O O O O Si Si Si Si O Si O Si Hf O O O Hf Hf O O O O O O Hf Hf O O O O O O O O O O O O O O O Hf Hf O O Hf Hf O O Hf Hf O O O Hf O O Hf Hf Hf O Hf O O O O O Hf O O Hf Hf O Hf O O O O Hf Hf O O Hf Hf O O Mg O O Mg Mg O Mg Li Li O Mg O Mg", "tags": "000100110111100000111011001101010000010101100100101111111100111110000000112212212121222121111221222222112111122221221122112121122211211112121112111111111111111", "positions_angstrom": [[3.497, 2.172, 6.318], [4.709, 10.22, 8.645], [0.591, 2.062, 8.68], [7.387, 2.53, 9.191], [2.102, 1.363, 6.328], [1.678, 7.81, 5.22], [0.812, 2.083, 10.257], [2.806, 3.263, 11.587], [9.574, 1.588, 8.336], [8.767, 0.677, 10.591], [7.171, 4.024, 9.721], [9.741, 5.186, 11.264], [3.318, 5.53, 10.317], [1.025, 2.388, 5.662], [9.637, 4.157, 6.411], [4.038, 8.484, 5.872], [7.383, 0.137, 8.287], [5.687, 0.768, 6.478], [5.026, 7.538, 10.649], [2.4, 4.848, 11.484], [9.704, 6.675, 10.669], [10.448, 8.305, 8.953], [4.549, 1.031, 9.581], [8.636, 4.399, 10.333], [1.365, 6.654, 7.601], [8.922, 6.267, 8.031], [7.683, 7.908, 9.687], [2.384, 7.866, 9.866], [2.509, 8.99, 5.978], [7.512, 2.135, 12.284], [2.26, 10.498, 5.453], [3.118, 0.968, 10.276], [4.19, 7.248, 8.249], [8.236, 1.189, 9.155], [9.948, 6.637, 5.685], [6.011, 10.142, 7.619], [7.526, 5.428, 5.991], [3.778, 7.005, 9.788], [5.747, 3.474, 6.393], [3.5, 8.094, 13.612], [4.978, 2.168, 6.932], [7.123, 6.671, 12.01], [6.27, 4.866, 16.826], [4.911, 2.234, 8.575], [9.001, 5.64, 6.54], [6.484, 9.221, 11.736], [5.216, 6.1, 6.353], [1.629, 1.094, 7.876], [5.099, 1.029, 14.156], [0.963, 3.523, 8.04], [3.107, 6.599, 14.131], [9.159, 7.315, 9.283], [6.022, 2.432, 11.755], [2.119, 1.852, 11.178], [6.658, 7.805, 11.004], [0.818, 4.794, 11.13], [2.688, 5.597, 12.903], [1.234, 10.393, 15.319], [6.573, 4.87, 8.446], [2.074, 9.091, 7.531], [9.665, 0.253, 17.024], [5.574, 1.185, 10.82], [9.219, 0.028, 13.059], [5.218, 2.33, 13.138], [8.837, 1.285, 12.073], [6.244, 4.941, 6.839], [4.938, 7.596, 6.881], [1.471, 7.997, 8.526], [6.199, 8.6, 7.153], [1.042, 6.544, 6.002], [1.518, 5.007, 5.718], [0.704, 3.779, 6.437], [9.835, 9.34, 18.43], [3.593, 9.812, 16.712], [6.391, 6.432, 20.803], [9.891, 3.908, 20.613], [6.298, 3.81, 18.575], [8.141, 5.316, 21.095], [8.137, 9.195, 22.549], [8.088, 10.297, 19.047], [6.391, 3.907, 20.611], [6.758, 2.169, 17.616], [2.89, 6.431, 20.805], [9.948, 5.664, 16.968], [4.64, 5.317, 21.095], [1.139, 0.069, 21.081], [8.144, 6.756, 22.615], [6.175, 10.263, 14.178], [9.89, 1.188, 20.795], [3.8, 0.21, 13.701], [8.402, 7.941, 18.023], [7.714, 7.507, 15.162], [4.666, 5.13, 18.936], [4.638, 9.196, 22.553], [4.641, 6.756, 22.618], [8.161, 2.215, 15.071], [6.388, 9.159, 20.6], [4.639, 3.942, 22.564], [9.891, 6.434, 20.793], [4.638, 1.5, 22.61], [9.891, 9.162, 20.598], [6.391, 7.906, 22.186], [4.558, 5.992, 16.996], [4.692, 10.09, 18.965], [2.89, 9.157, 20.599], [7.956, 6.232, 16.717], [9.349, 3.526, 14.377], [9.915, 2.374, 12.682], [4.557, 2.61, 18.769], [1.139, 5.316, 21.094], [9.891, 7.904, 22.18], [1.141, 3.943, 22.566], [1.14, 1.5, 22.612], [0.677, 2.881, 18.119], [2.89, 7.905, 22.186], [2.89, 1.183, 20.794], [0.413, 2.43, 15.201], [4.817, 1.096, 17.419], [9.89, 2.65, 22.193], [6.39, 2.649, 22.191], [1.682, 0.928, 12.41], [0.42, 0.849, 13.838], [8.139, 3.942, 22.568], [1.275, 5.236, 18.973], [2.889, 3.907, 20.61], [2.844, 4.766, 16.926], [1.869, 6.783, 15.202], [4.639, 0.067, 21.079], [1.136, 6.755, 22.615], [6.39, 1.184, 20.797], [0.934, 1.317, 16.941], [2.682, 3.552, 18.484], [8.14, 1.5, 22.614], [2.796, 9.104, 18.371], [1.188, -0.04, 18.812], [8.044, 4.961, 18.859], [0.889, 8.156, 17.819], [1.139, 9.195, 22.552], [1.348, 6.309, 17.12], [8.14, 0.07, 21.08], [6.458, 10.144, 16.925], [3.212, 7.255, 17.855], [6.628, 8.975, 18.517], [2.89, 2.649, 22.189], [5.97, 7.494, 17.237], [5.092, 1.795, 15.571], [7.901, 1.002, 16.584], [9.353, 5.048, 12.834], [2.838, 1.794, 17.286], [4.741, 9.28, 12.618], [6.288, 8.772, 15.534], [8.161, 4.932, 15.119], [2.879, 9.484, 14.907], [6.577, 3.259, 15.595], [7.588, 9.59, 13.125], [4.401, 6.12, 14.996], [9.964, 4.37, 18.616], [6.072, 3.842, 10.942], [7.936, 6.248, 13.632]]}, "run_times": ["melt and quench of 2 cells with the learned potential PET-MAD, 64 runs (159 atoms): 2,486 to 4,878 s each on 4 vCPUs (AMD EPYC, Intel Xeon).", "r²SCAN relaxation, 127 runs (159 atoms): 87 to 1,360 s each on 16 vCPUs (AMD EPYC, Intel Xeon).", "HSE06 single point, 4 runs (159 atoms): 569 to 758 s each on 16 vCPUs (Intel Xeon)."]}